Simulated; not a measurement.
{"formula": "SrAgAu2Al", "space_group": "I-4m2", "property": "Mössbauer parameters", "of": {"nucleus": "197Au"}, "method": {"name": "r²SCAN", "program": "dft", "known_error": "Those of linear gold(I) were 11 to 38% too small, and those of square-planar gold(III) up to 1.9 mm/s off, most of all where the measured one is near zero."}, "notes": ["Spin–orbit coupling is left out, which can move the gradients at and beside Au. In our tests it moved some heavy elements' by next to nothing, and Bi's in Bi₂Se₃ by over half.", "The line was fitted to shifts from −1.47 to +2.45 mm/s, so one outside that range may be further off."], "structure": {"cell": {"a": 4.25, "c": 12.307}, "sites": [["Sr", "2a", 0, 0, 0], ["Ag", "2c", 0, 0.5, 0.25], ["Au", "4e", 0, 0, 0.3872], ["Al", "2d", 0, 0.5, 0.75]], "relaxed_in": "r²SCAN", "starting_structure": "a calculated one from the Alexandria database"}, "values": {"sites": {"Au": {"isomer_shift_mm_per_s": null, "quadrupole_splitting_mm_per_s": -2.07, "Vzz_1e21_V_per_m2": -18.9, "asymmetry": 0.45, "Vzz_axis": "along c (towards a neighbouring Au)"}}}, "ground_state": {"method": "r²SCAN", "program": "dft", "energy_above_hull_meV_per_atom": 94, "magnetic_order": "none"}, "notes_on_the_results": {"notes": ["The parameters are for atoms at rest. Velocities are for the γ ray of 77.3 keV. The splitting has the sign of eQVzz, for the ground level's tabulated quadrupole moment Q of +547 mb (Stone, IAEA, INDC(NDS)-0833, 2021).", "At Au the isomer shift comes out as +4.85 mm/s.", "By Löwdin's projections in the DFT code, Au's d orbitals hold 9.68 electrons, and dxy + dx²−y² − (dxz + dyz)/2 − dz² is +0.01, with z along the axis of Vzz. These counts move charge from anions to cations, so they compare only between sites with like neighbours, and to about 0.03 electron. A positive imbalance makes Vzz more positive, but uneven p orbitals, which aren't counted, often outweigh it.", "The isomer shift is against a source in Pt, from the density at the nucleus by a straight line that is fitted to the measured shifts of 12 sites. It misses those by nearly a fifth of their range, so the shift isn't given as a value."]}, "run_times": {"this_property": ["r²SCAN single point with electric field gradients (5 atoms, 4,000 k-points): 2.1 min on 4 vCPUs (Intel Xeon).", "r²SCAN single point with electric field gradients on a coarser k-mesh as a check (5 atoms, 1,728 k-points): 44 s on 4 vCPUs (Intel Xeon).", "r²SCAN single point (5 atoms, 800 k-points): 44 s on 4 vCPUs (Intel Xeon).", "Together these used 14 vCPU-minutes."]}}